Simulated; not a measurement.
{"formula": "Tm(OH)2Cl", "space_group": "P2_1/m", "property": "electronic permittivity and Born charges", "method": {"name": "HSE06 perturbation theory, with the ions held, on the structure from r²SCAN+rVV10", "program": "our DFT code", "known_error": "In our tests of HSE06 on 19 crystals without moments, the electronic permittivity was typically 2% from the measured one, and at worst 35% too low, but no tested crystal was molecular or hydrogen-bonded or had 4f in the core."}, "notes": ["The indices and the reflectance, at normal incidence, hold well below the gap and above the vibrations, and the polarisability is by Clausius and Mossotti's relation. A single permittivity is a mean over directions, and the single index and the reflectance follow from the mean electronic permittivity. The principal indices are listed lowest first, and the birefringence is their spread.", "Tensors have x along a and y in the plane of a and b, and a Born tensor is that of the atom at its site's listed position, with a row for each direction of the field. An element's sites are numbered in the structure's order.", "The structure's stability wasn't tested in HSE06.", "The remaining notes are on the crystal's structure and ground state.", "Tm is calculated as trivalent, with its 4f electrons held in the core, so their moment and levels are left out. Its PAW file is pslibrary's, regenerated with an added f projector that was set by agreement with VASP.", "Tm's empty 4f level may really lie below the conduction band, and narrow the gap.", "The gap in r²SCAN+rVV10 is usually too narrow, unless a real 4f level lies inside it."], "structure": {"cell": {"a": 6.102, "b": 3.512, "c": 6.523, "beta": 105.54}, "sites": [["Tm", "2e", 0.2183, 0.25, 0.3917], ["O", "2e", 0.0454, 0.25, 0.6603], ["O", "2e", 0.6048, 0.25, 0.408], ["H", "2e", 0.1375, 0.25, 0.8066], ["H", "2e", 0.6255, 0.25, 0.2658], ["Cl", "2e", 0.7281, 0.25, 0.9256]], "relaxed_in": "r²SCAN+rVV10", "starting_structure": "a measured one from the Crystallography Open Database"}, "values": {"electronic_permittivity": 3.22, "refractive_index": 1.8, "principal_refractive_indices": [1.751, 1.816, 1.819], "birefringence": 0.068, "reflectance_below_the_gap": 0.081, "electronic_polarisability_Å3_per_formula_unit": 6.84, "electronic_permittivity_tensor": [[3.1, 0, -0.09], [0, 3.3, 0], [-0.09, 0, 3.27]], "born_charges_e": [{"site": "Tm", "mean": 3.67, "tensor": [[3.59, 0, -0.1], [0, 3.96, 0], [-0.13, 0, 3.46]]}, {"site": "O1", "mean": -1.72, "tensor": [[-1.83, 0, 0.28], [0, -1.69, 0], [0.26, 0, -1.64]]}, {"site": "O2", "mean": -1.72, "tensor": [[-1.74, 0, -0.29], [0, -1.86, 0], [-0.25, 0, -1.57]]}, {"site": "H1", "mean": 0.5, "tensor": [[0.35, 0, 0.04], [0, 0.55, 0], [0.05, 0, 0.61]]}, {"site": "H2", "mean": 0.52, "tensor": [[0.52, 0, -0.1], [0, 0.39, 0], [-0.12, 0, 0.64]]}, {"site": "Cl", "mean": -1.25, "tensor": [[-0.88, 0, 0.17], [0, -1.35, 0], [0.19, 0, -1.5]]}]}, "ground_state": {"method": "r²SCAN+rVV10", "program": "our DFT code", "energy_above_hull_meV_per_atom": 0, "magnetic_order_without_4f_moments": "none"}, "notes_on_the_results": {"notes": ["The field's first k-mesh was too coarse, so HSE06's response is from a finer one.", "Light that passes straight through the layers has indices of 1.761 and 1.816, which differ by 0.055."]}, "run_times": {"this_property": ["Our DFT code, HSE06 single point (12 atoms, 16 k-points): 17 s on 16 vCPUs (AMD EPYC).", "Our DFT code, HSE06 DFPT permittivity and Born charges with their ground state, 2 runs (12 atoms): 2.2 min (16 k-points) and 5.8 min (80 k-points) on 16 vCPUs (AMD EPYC).", "Together these used 2.2 vCPU-hours."]}}